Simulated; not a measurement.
{"material": "amorphous Si₆₈Mg₂₂B₁₀ oxynitride with 25% N", "nominal_atomic_percent": {"B": 3.94, "Mg": 8.67, "N": 15.15, "O": 45.45, "Si": 26.8}, "how_its_cells_were_made": "The learned potential PET-MAD-S 1.6 cooled 6 melts of about 102 atoms (starting temperature 4000 to 4300 K) at 110 to 120 K/ps, with its pressure corrected to DFT's, to 45% of their starting temperature, and then to 300 K in a few ps. VASP, in r²SCAN+rVV10 without spin, then relaxed each glass's atoms and volume at 0 K. Springs kept the hot anions from pairing. So fast a quench leaves more disorder than a real glass has, and the composition may really crystallise or unmix.", "caution": "Some of these results are doubtful; see the notes after them.", "cell": "Number 4 of 6. One cell's values scatter about the glass's.", "atoms_in_the_cell": {"B": 4, "Mg": 9, "N": 16, "O": 47, "Si": 28}, "structure": {"method": "A learned potential's quench, last relaxed in r²SCAN+rVV10 by our DFT code.", "cubic_cell_side_angstrom": 10.968, "positions_angstrom": {"B": [[3.58, 10.67, 4.84], [6.29, 5.99, 0.29], [6.23, 9.86, 1.1], [7.44, 8.37, 2.88]], "Mg": [[3.57, 5.06, 0.37], [10.16, 3.73, 0.32], [2.95, 10.0, 7.9], [8.83, 10.77, 2.82], [5.96, 0.86, 2.86], [0.36, 0.86, 1.47], [7.54, 4.88, 9.15], [1.9, 6.68, 9.77], [8.97, 5.25, 5.57]], "N": [[5.69, 5.14, 8.16], [8.78, 8.76, 2.6], [1.13, 1.02, 10.54], [4.18, 10.78, 3.68], [5.08, 6.29, 0.98], [2.91, 10.65, 5.98], [7.63, 0.87, 7.15], [6.38, 5.32, 5.11], [6.28, 8.68, 2.07], [0.34, 7.69, 10.58], [8.6, 2.77, 1.56], [4.71, 9.3, 8.23], [6.4, 2.21, 0.78], [5.49, 0.95, 9.37], [5.68, 7.31, 6.34], [6.15, 9.46, 10.61]], "O": [[3.67, 3.36, 7.65], [6.97, 2.9, 5.53], [3.66, 1.75, 0.34], [7.22, 7.68, 4.08], [9.52, 0.47, 1.0], [0.42, 7.6, 2.33], [10.7, 10.05, 9.16], [9.25, 3.31, 6.8], [8.73, 8.75, 10.41], [1.4, 6.69, 7.83], [4.38, 3.39, 5.05], [10.87, 9.14, 4.19], [6.85, 4.7, 0.26], [10.15, 5.57, 1.34], [7.25, 10.89, 1.53], [7.73, 5.1, 2.45], [8.99, 9.89, 5.87], [9.52, 4.08, 9.45], [10.11, 1.23, 3.44], [9.88, 7.67, 8.37], [10.41, 1.74, 8.52], [7.04, 6.78, 10.36], [6.11, 3.28, 3.07], [7.41, 0.37, 4.29], [9.63, 6.52, 3.84], [8.12, 1.01, 9.98], [4.69, 3.59, 10.11], [3.19, 5.37, 9.37], [0.25, 0.34, 5.74], [2.35, 10.83, 1.56], [2.32, 4.87, 5.97], [6.34, 9.78, 6.11], [3.59, 8.52, 1.91], [9.74, 4.03, 3.67], [7.99, 5.7, 7.2], [1.77, 5.82, 0.67], [0.41, 8.82, 6.6], [2.06, 2.28, 5.87], [0.23, 2.86, 1.74], [0.59, 4.05, 7.79], [1.58, 0.49, 7.95], [7.18, 8.43, 8.3], [3.37, 10.41, 10.03], [4.96, 10.67, 1.31], [7.23, 2.9, 8.37], [4.74, 6.99, 3.61], [10.76, 6.08, 6.27]], "Si": [[5.93, 3.78, 4.62], [3.71, 10.11, 2.19], [7.24, 8.36, 9.93], [10.56, 9.85, 5.59], [4.33, 4.42, 8.72], [0.45, 6.72, 0.98], [6.39, 5.82, 6.86], [1.13, 5.29, 6.94], [10.17, 3.3, 8.21], [2.63, 0.55, 0.04], [7.08, 1.25, 8.78], [10.18, 8.6, 9.75], [9.93, 2.64, 2.73], [5.93, 8.71, 7.26], [5.93, 6.93, 4.69], [5.01, 10.22, 9.6], [5.12, 2.09, 10.66], [10.96, 7.43, 7.26], [7.08, 3.65, 1.62], [9.28, 5.35, 2.75], [7.78, 2.53, 6.84], [0.39, 0.57, 9.15], [8.06, 1.2, 0.67], [3.17, 3.45, 6.12], [10.1, 8.05, 3.23], [7.58, 10.74, 5.79], [1.69, 0.78, 6.32], [4.94, 7.58, 2.07]]}}, "density": {"method": "The volume that VASP's r²SCAN+rVV10 gave after the learned potential's quench.", "known_error": "It was 4% from the measured density (root mean square) in 45 oxide glasses and dense films.", "g_per_cm3": 2.55}, "thermal_conductivity": {"method": "Calculated by the harmonic theory of Allen and Feldman, in r²SCAN+rVV10 without spin, by our plane-wave PAW DFT code. That relaxed the cell's atoms again at its volume, to 0.003 eV/Å, and found its force constants by perturbation theory, at 500 eV and Γ. They were interpolated to 4×4×4 wavevectors, with the long-ranged forces of the Born charges. A mode's diffusivity sums its couplings to the others by the heat flux, and we gave that sum's delta function a Gaussian's standard deviation of 1.5 meV, which is four spacings of the lower half of the modes. The modes have Bose–Einstein statistics, and the structure is frozen at every temperature. Anharmonicity, the long free paths of sound waves, any electrons' heat and a film's interfaces are left out.", "known_error": "It usually reads low, and it failed its check on films. For about 55 bulk oxide glasses at room temperature, it gave a median 0.8 of the measured value, and 0.65 to 1.1 for eight in ten. About a quarter of those were measured as diffusivities, which we multiplied by our own heat capacities. For 19 oxide and nitride films the median was 0.8 too, but that range was 0.5 to 1.6, and it predicted the changes between one laboratory's films no better than assuming none. In–Zn and In–Ga–Zn oxides read 0.45 to 0.75, and no oxide of Hf or Zr could be checked. Other temperatures are nearly unchecked, and the cold values can be much lower still, as Si₃N₄'s was at 100 K.", "cautions": ["Some of these results are doubtful; see the notes after them."], "at_300_k_w_per_m_k": 0.994, "along_x_y_and_z_at_300_k_w_per_m_k": [0.905, 1.08, 0.997], "by_temperature_w_per_m_k": {"100 K": 0.447, "150 K": 0.652, "200 K": 0.802, "250 K": 0.912, "300 K": 0.994, "400 K": 1.11, "500 K": 1.18, "600 K": 1.22}, "notes_on_the_results": {"cautions": ["In this cell, some interpolated modes away from Γ are imaginary, and are left out.", "In this cell, halving or doubling the Gaussian changes the value at 100 K by 10%."]}}, "dielectric_response": {"method": "Perturbation theory in r²SCAN+rVV10 by our DFT code, on a shifted 2×2×2 mesh, with the ions' part from the harmonic modes at Γ. One soft mode can dominate that part in a cell.", "known_error": "These weren't themselves checked against measurements. In 356 oxide cells both constants were a median 2% above those of a method in VASP, whose static constant erred by about 25% against measured oxides. That one was 1.6 to 1.8 times too high for five of nine films with much La or Zr, and only 0.4 to 0.6 of the four highest measured constants, those of Nb₂O₅, SrTa₂O₆, LaLuO₃ and a bismuth borate.", "electronic_dielectric_constant": 2.69, "static_dielectric_constant": 6.62, "mean_born_charges_e": {"B": 2.02, "Mg": 2.03, "N": -2.05, "O": -1.75, "Si": 3.16}}, "notes_on_the_results": {"caution": ["In this cell, as last relaxed in r²SCAN+rVV10 by our DFT code, boron has only two neighbours within 2 Å at 1 of 4 sites. The learned potential's fast quench often leaves such atoms, which a real glass needn't have. In r²SCAN+rVV10, cells with them typically have a harmonic mode at 1,800 to 2,100 cm⁻¹, which cells without them lack."]}, "run_times": ["r²SCAN+rVV10 relaxation, perturbation theory with a field and Allen–Feldman sums in our DFT code (104 atoms): 451 s on 16 vCPUs (AMD EPYC)."]}